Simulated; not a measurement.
{"formula": "Sc3CuIn2", "space_group": "P4/mmm", "property": "electric field gradients and quadrupole couplings", "method": {"name": "r²SCAN", "program": "dft", "known_error": "In our tests on 74 crystals, none a known magnet or with a U, 83 quadrupole couplings lay typically 10% from the measured ones, but small ones can be far off, and in four salts with nearly degenerate d orbitals Fe's Mössbauer splittings were mostly 1.6 to 3 times too large."}, "notes": ["The gradients are for atoms at rest. Vzz is the tensor's principal value of largest size. A coupling is the size of eQVzz/h, for the isotope's tabulated quadrupole moment Q (Stone, IAEA, INDC(NDS)-0833, 2021). A site's number counts its element's sites in the structure's order.", "Spin–orbit coupling is left out, which can move the gradients at and beside In. In our tests it moved some heavy elements' by next to nothing, and Bi's in Bi₂Se₃ by over half.", "The gradients are those of the magnetic state, whose order, uneven filling of the orbitals or slight distortion can give a site a gradient or an asymmetry that the structure's symmetry forbids. Where it makes a site's atoms differ, the largest is given. An NQR line leaves out the hyperfine field of that order, which would split it.", "The remaining notes are on the crystal's structure and ground state.", "r²SCAN can give a metal moments that are too large, or that the real one lacks, and can choose the wrong order."], "caution": "Some of these results are doubtful; see the notes after them.", "values": {"sites": {"Sc1": {"Vzz_1e21_V_per_m2": 1.1, "asymmetry": 0.0, "isotope": "45Sc", "quadrupole_coupling_size_MHz": 5.84, "highest_NQR_line_MHz": 1.25}, "Sc2": {"Vzz_1e21_V_per_m2": 0.54, "asymmetry": 0.0, "isotope": "45Sc", "quadrupole_coupling_size_MHz": 2.87, "highest_NQR_line_MHz": 0.615}, "Cu": {"Vzz_1e21_V_per_m2": 2.41, "asymmetry": 0.0, "Vzz_axis": "along c", "isotope": "63Cu", "quadrupole_coupling_size_MHz": 12.8, "highest_NQR_line_MHz": 6.41}, "In": {"Vzz_1e21_V_per_m2": -9.34, "asymmetry": 0.0, "isotope": "115In", "quadrupole_coupling_size_MHz": 174, "highest_NQR_line_MHz": 29.0}}}, "structure": {"cell": {"a": 3.292, "c": 11.38}, "sites": [["Sc", "1a", 0, 0, 0], ["Sc", "2g", 0, 0, 0.363], ["Cu", "1d", 0.5, 0.5, 0.5], ["In", "2h", 0.5, 0.5, 0.1822]], "relaxed_in": "r²SCAN", "starting_structure": "a calculated one from the Alexandria database"}, "ground_state": {"method": "r²SCAN", "program": "dft", "energy_above_hull_meV_per_atom": 22, "magnetic_order": "antiferromagnetic"}, "notes_on_the_results": {"notes": ["By Löwdin's projections, Cu's d orbitals hold 9.68 electrons, and dxy + dx²−y² − (dxz + dyz)/2 − dz² is −0.02, with z along the axis of Vzz. These counts move charge from anions to cations, so they compare only between sites with like neighbours, and to about 0.03 electron. A positive imbalance makes Vzz more positive, but uneven p orbitals, which aren't counted, often outweigh it.", "At Sc1, Sc2 and In, a coarser mesh of k-points may change the gradient by up to a quarter, or by 0.04 × 10²¹ V/m² where it is small."]}, "run_times": {"this_property": ["r²SCAN single point with electric field gradients, 2 runs (12 atoms, spin-polarised): 25 s (484 k-points) and 52 s (784 k-points) on 16 vCPUs (AMD EPYC).", "r²SCAN single point (12 atoms, 484 k-points, spin-polarised): 33 s on 16 vCPUs (AMD EPYC).", "Together these used 29 vCPU-minutes."]}}